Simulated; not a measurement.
{"formula": "CaB2N2H10", "space_group": "C2", "property": "dielectric response", "method": {"name": "r²SCAN perturbation theory for the field, and r²SCAN+rVV10 finite displacements for the vibrations, at 0 K", "program": "dft"}, "notes": ["Harmonic stretches of bonds to H lie several per cent above the real ones.", "Any group that turns in the real crystal, and would add to the static permittivity, is held here in one orientation.", "The indices and the reflectance, at normal incidence, hold well below the gap and above the vibrations, and the polarisability is by Clausius and Mossotti's relation. A single permittivity is a mean over directions, and the single index and the reflectance follow from the mean electronic permittivity. The principal indices are listed lowest first, and the birefringence is their spread.", "Tensors have x along a and y in the plane of a and b, and a Born tensor is that of the atom at its site's listed position, with a row for each direction of the field. An element's sites are numbered in the structure's order.", "The listed frequencies are harmonic, at Γ and transverse, with each degenerate set given once. Stability away from Γ wasn't calculated.", "The static permittivity is for a cell that keeps its shape, so it leaves out any part from a piezoelectric strain.", "The remaining notes are on the crystal's structure and ground state.", "The gap in r²SCAN+rVV10 is typically 20 to 30% too narrow, by our tests."], "structure": {"cell": {"a": 9.037, "b": 4.201, "c": 6.316, "beta": 93.45}, "sites": [["Ca", "2a", 0, 0, 0], ["B", "4c", 0.1713, 0.5087, 0.2168], ["N", "4c", 0.1679, 0.098, 0.7147], ["H", "4c", 0.0746, 0.6628, 0.3026], ["H", "4c", 0.1356, -0.0133, 0.5767], ["H", "4c", 0.1515, 0.2281, 0.2593], ["H", "4c", 0.1474, 0.5388, 0.0211], ["H", "4c", 0.1569, 0.3338, 0.6812]], "relaxed_in": "r²SCAN+rVV10", "starting_structure": "a calculated one from the Materials Project"}, "values": {"static_permittivity": 5.5, "electronic_permittivity": 2.81, "ionic_permittivity": 2.69, "refractive_index": 1.68, "principal_refractive_indices": [1.653, 1.68, 1.696], "birefringence": 0.043, "reflectance_below_the_gap": 0.064, "electronic_polarisability_Å3_per_formula_unit": 10.8, "static_permittivity_tensor": [[6.71, 0, -0.42], [0, 5.8, 0], [-0.42, 0, 3.98]], "electronic_permittivity_tensor": [[2.88, 0, 0.01], [0, 2.82, 0], [0.01, 0, 2.73]], "born_charges_e": [{"site": "Ca", "mean": 2.2, "tensor": [[2.38, 0, 0.03], [0, 2.36, 0], [0.02, 0, 1.87]]}, {"site": "B", "mean": 0.72, "tensor": [[0.99, 0.08, 0.24], [-0.04, 0.59, 0.03], [0.15, 0.1, 0.58]]}, {"site": "N", "mean": -1.07, "tensor": [[-1.6, 0.03, 0.08], [0.01, -0.7, 0.07], [0.01, 0.07, -0.89]]}, {"site": "H1", "mean": -0.44, "tensor": [[-0.55, 0.22, 0.09], [0.18, -0.42, -0.09], [0.06, -0.07, -0.34]]}, {"site": "H2", "mean": 0.26, "tensor": [[0.27, 0.07, -0.11], [0.07, 0.27, -0.06], [-0.03, -0.01, 0.23]]}, {"site": "H3", "mean": -0.38, "tensor": [[-0.25, -0.15, -0.03], [-0.06, -0.69, 0.05], [-0.06, -0.02, -0.21]]}, {"site": "H4", "mean": -0.42, "tensor": [[-0.32, 0.05, -0.18], [0.03, -0.32, 0.09], [-0.07, 0.07, -0.62]]}, {"site": "H5", "mean": 0.23, "tensor": [[0.27, 0.01, -0.1], [0.02, 0.1, 0.08], [-0.07, 0.06, 0.31]]}], "infrared_active_frequencies_cm-1": [139, 157, 163, 176, 223, 248, 268, 272, 293, 341, 434, 461, 492, 493, 826, 854, 873, 892, 944, 944, 1018, 1050, 1144, 1146, 1162, 1163, 1263, 1265, 1311, 1313, 1595, 1596, 2220, 2228, 2269, 2273, 2374, 2375, 3458, 3462, 3526, 3527], "permittivity_that_each_adds": [0.06, 0.93, 0.27, 0.0, 0.09, 0.51, 0.25, 0.04, 0.0, 0.06, 0.09, 0.03, 0.01, 0.01, 0.1, 0.0, 0.01, 0.0, 0.01, 0.0, 0.03, 0.0, 0.0, 0.01, 0.0, 0.02, 0.04, 0.0, 0.0, 0.01, 0.0, 0.01, 0.03, 0.0, 0.02, 0.01, 0.02, 0.0, 0.0, 0.0, 0.0, 0.0], "other_optical_frequencies_cm-1": [], "highest_polar_longitudinal_frequency_cm-1": 3528}, "ground_state": {"method": "r²SCAN+rVV10", "program": "dft", "energy_above_hull_meV_per_atom": 37, "magnetic_order": "none"}, "notes_on_the_results": {"notes": ["Light that passes straight through the layers has indices of 1.680 and 1.696, which differ by 0.016.", "For a field straight across the layers the static permittivity is 3.98. Of the 2.69 that the ions add to the mean permittivity, 0.93 comes from the vibration at 157 cm⁻¹ (kinetic energy 35% Ca, 26% B, 21% N and 19% H), 0.51 from that at 248 cm⁻¹ (41% B, 40% H and 12% Ca) and 0.27 from that at 163 cm⁻¹ (41% Ca, 35% N and 17% H). The polar vibrations' mean frequency, weighted by what each adds and taken over inverse squares, is 203 cm⁻¹.", "The lowest optical vibration's kinetic energy is 63% N and 26% H, and the highest one's 92% H."], "on_the_method": {"known_error": "In our tests against measurements, in r²SCAN, electronic permittivities of main-group and closed-shell compounds were typically 4% too high (65 crystals), and static ones under 20 were 4% off (85, mostly measured at room temperature), but no tested crystal was molecular or hydrogen-bonded."}}, "run_times": {"this_property": ["r²SCAN+rVV10 finite-difference Γ-point phonons with their ground state (15 atoms, 72 k-points): 67 s on 16 vCPUs (AMD EPYC).", "r²SCAN DFPT permittivity and Born charges with their ground state (15 atoms, 72 k-points, further k-points of its own for the field's response): 8 s on 16 vCPUs (AMD EPYC).", "Together these used 20 vCPU-minutes."]}}